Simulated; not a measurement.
{"formula": "ScTiAl4", "space_group": "F-43m", "property": "magnetocrystalline anisotropy and orbital moments", "method": {"name": "r²SCAN with spin–orbit coupling, by second variation with a local stand-in for r²SCAN's exchange–correlation kernel in the spins' response", "program": "dft", "known_error": "We haven't tested its orbital moments against measurements."}, "notes": ["Orbital moments are means over a site's atoms, within atomic spheres, in second variation, and positive where parallel to the atom's spin.", "The finest k-mesh has 343 points, with 67 empty bands and a smearing of 0.1 eV.", "The remaining notes are on the crystal's structure and ground state.", "r²SCAN can give a metal moments that are too large, or that the real one lacks, and can choose the wrong order."], "values": {"anisotropy_constant_MJ_per_m3": null, "spin_magnetisation_T": 0.11, "orbital_moments_μB": {"spins along a": {"Ti": -0.011}}}, "structure": {"cell": {"a": 7.412}, "sites": [["Sc", "4a", 0, 0, 0], ["Ti", "4c", 0.25, 0.25, 0.25], ["Al", "16e", 0.6247, 0.6247, 0.6247]], "relaxed_in": "r²SCAN", "starting_structure": "a calculated one from the Alexandria database"}, "ground_state": {"method": "r²SCAN", "program": "dft", "energy_above_hull_meV_per_atom": 53, "magnetic_order": "ferromagnetic"}, "notes_on_the_results": {"notes": ["Spin–orbit coupling is added to the collinear state by second variation. In r²SCAN the spin moments within atomic spheres are Sc 0.06, Ti 0.88, Al −0.04 μB.", "The crystal and its order are cubic, so to second order in the coupling no direction is favoured. The fourth-order constant that is left isn't calculated. In a metal it is usually some hundredths of a MJ/m³, but can be much more where an atom has a large orbital moment."]}, "run_times": {"this_property": ["r²SCAN single point with force-theorem magnetic anisotropy, 2 runs (6 atoms, 7×7×7 k-mesh, spin-polarised): 19 to 21 s each on 4 vCPUs (AMD EPYC)."]}}